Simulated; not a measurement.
{"material": "amorphous Ta₉₀Pb₁₀ oxide", "family": "optical oxide films and glasses", "design": {"base": "Ta", "second": "Pb", "second_percent": 10, "third": null, "third_percent": 0, "fourth": null, "fourth_percent": 0}, "nominal_atomic_percent": {"O": 70.15, "Pb": 2.99, "Ta": 26.87}, "method": "One cell of this glass, which learned potentials quenched from the melt and DFT then relaxed. One cell's values scatter about the glass's. Springs kept the hot anions from pairing. So fast a quench leaves more disorder than a real glass has, and the composition may really crystallise or unmix. VASP then calculated the cells in r²SCAN+rVV10 at one k-point, without spin. A cell counts as relaxed if no force is over 0.15 eV/Å. A learned potential proposes how the ions follow a strain or a field, and directions in which it slides are pinned. That can leave one cell's modulus a fifth too high. The moduli are Voigt's averages, an upper bound. Neighbours are counted within 1.32 times the cation's usual distance to its three nearest anions, and their means are over the cations. The mean bond length averages each kind of bond's median. The formation energy is from the elements' crystals and molecules, whose runs had their own cutoff and k-meshes, with no correction. The electrons' responses are plain r²SCAN's. The spectrum is of independent electrons on a finer mesh, with the empty bands raised by HSE06's shift. Tauc's line is fitted where α is 30,000 to 200,000 per cm, and no gap is given where it ends well below the cells' lowest transitions. The index is at 633 nm, from ε∞ in a finite field, with that spectrum's dispersion.", "check_against_measurements": {"summary": "Against measurements on dense films and bulk glasses of oxides and oxynitrides, this method's mean error, and its root-mean-square error in a change, were: density 1% low and 5% (45 cases); Young's modulus 18% low and 21% (29 cases); index 1% high and 3% (34 cases); dielectric constant κ 3% low and 37% (76 cases); Tauc gap 13% low and 23% (31 cases, and 1 with no value). Over amorphous materials of all sorts, they were 1% high and 2% for 50 bond lengths, and 1% high and 13% for 53 coordination numbers. No formation energy or thermal conductivity was compared.", "properties": {"density": {"bar": "met", "least_change_taken_as_resolved": "12%"}, "Young's modulus": {"bar": "missed, with an error in a change of 21% (23% among films), against a bar of 11% and 64% for predicting no change", "least_change_taken_as_resolved": "26%"}, "refractive index": {"bar": "missed, with an error in a change of 4.1% among films, against a bar of 3.5% and 19% for predicting no change", "least_change_taken_as_resolved": "7%"}, "dielectric constant κ": {"bar": "missed, with an error in a change of 37% (45% among films), against a bar of 15% and 90% for predicting no change", "least_change_taken_as_resolved": "57%"}, "Tauc gap": {"bar": "missed, with an error in a change of 23%, against a bar of 9% and 39% for predicting no change", "least_change_taken_as_resolved": "26%"}, "mean bond length": {"bar": "missed, with an error in a change of 2.7% among films, against a bar of 2% and 22% for predicting no change", "least_change_taken_as_resolved": "4%"}, "mean coordination number": {"bar": "missed, with an error in a change of 13% (15% among films), against a bar of 10% and 69% for predicting no change", "least_change_taken_as_resolved": "17%"}}}, "atoms_in_the_cell": {"O": 68, "Pb": 3, "Ta": 26}, "density_g_per_cm3": 7.292, "youngs_modulus_gpa": 72.931, "mean_coordination": 5.345, "mean_bond_length_angstrom": 2.0, "formation_energy_ev_per_atom": -2.906, "static_dielectric_constant": 15.518, "refractive_index": 2.056, "tauc_gap_ev": 4.54, "bulk_modulus_gpa": 55.174, "shear_modulus_gpa": 28.496, "electronic_dielectric_constant": 4.051, "hse06_gap_between_levels_at_gamma_ev": 4.323, "failures": [], "structure_from_the_learned_potential": {"cubic_cell_side_angstrom": 11.482, "positions_angstrom": {"O": [[1.359, 7.689, 7.874], [7.124, 8.305, 7.451], [10.698, 10.033, 2.834], [10.659, 5.088, 10.165], [2.834, 5.689, 4.728], [3.871, 10.301, 2.215], [8.227, 2.1, 0.944], [1.606, 2.767, 8.591], [9.221, 9.671, 9.07], [10.132, 6.536, 1.637], [8.303, 0.307, 3.29], [1.95, 11.461, 0.483], [4.442, 11.329, 10.96], [2.751, 6.527, 10.099], [3.019, 4.015, 6.93], [5.707, 4.06, 6.804], [9.712, 6.732, 7.862], [6.582, 10.958, 1.562], [2.656, 9.246, 10.138], [8.128, 4.155, 10.474], [6.545, 2.338, 3.614], [1.341, 11.403, 6.051], [9.114, 4.154, 7.953], [3.631, 11.08, 5.013], [5.384, 1.949, 1.409], [1.478, 2.516, 5.273], [1.655, 9.099, 1.395], [4.977, 7.816, 9.039], [11.302, 7.108, 5.096], [3.806, 6.676, 7.288], [1.14, 0.323, 3.056], [0.406, 5.197, 7.022], [3.509, 1.775, 3.585], [3.861, 9.282, 7.466], [5.421, 1.259, 6.113], [7.188, 6.311, 9.321], [3.478, 3.905, 10.625], [9.292, 7.156, 10.591], [7.441, 2.195, 8.626], [7.376, 6.35, 2.93], [2.678, 8.511, 4.167], [10.417, 11.447, 5.152], [3.102, 3.91, 1.698], [5.367, 9.318, 5.493], [1.216, 5.616, 0.541], [7.174, 0.534, 10.598], [10.926, 2.33, 7.016], [9.795, 1.975, 9.656], [5.623, 4.659, 2.191], [3.626, 6.463, 1.806], [0.307, 11.405, 8.674], [8.307, 9.996, 5.759], [0.058, 8.083, 10.85], [6.304, 10.868, 7.752], [9.229, 0.244, 7.476], [3.525, 0.521, 7.925], [6.997, 7.378, 0.794], [10.936, 9.192, 6.908], [5.096, 6.124, 11.37], [8.658, 8.649, 3.539], [5.603, 6.563, 5.617], [10.877, 10.571, 0.064], [4.797, 3.865, 4.525], [5.287, 8.027, 3.077], [4.937, 8.932, 0.148], [8.081, 2.527, 5.911], [8.858, 9.08, 0.832], [7.034, 9.211, 10.236]], "Pb": [[0.621, 1.466, 10.204], [1.467, 6.763, 3.333], [4.087, 2.794, 8.733]], "Ta": [[6.207, 2.786, 5.544], [6.202, 7.45, 10.409], [5.362, 7.932, 6.84], [8.159, 2.284, 10.396], [4.514, 11.043, 6.826], [3.241, 10.02, 0.333], [3.152, 5.347, 0.175], [11.29, 7.154, 6.883], [5.569, 6.493, 1.917], [7.06, 1.279, 2.112], [7.963, 10.047, 7.577], [6.146, 10.596, 11.251], [1.082, 3.454, 6.954], [8.963, 5.53, 9.215], [9.057, 2.248, 7.502], [9.841, 9.088, 10.738], [2.933, 7.88, 8.848], [4.474, 3.13, 2.619], [11.218, 11.031, 6.976], [4.114, 5.217, 5.9], [11.087, 6.364, 11.458], [9.287, 10.459, 4.098], [8.526, 7.524, 2.099], [4.196, 9.37, 3.819], [2.105, 0.888, 4.53], [0.567, 10.561, 1.597]]}}, "structure_relaxed_by_dft": {"cubic_cell_side_angstrom": 11.346, "positions_angstrom": {"O": [[1.414, 7.561, 7.707], [7.267, 8.271, 7.306], [10.681, 9.683, 2.905], [10.222, 5.138, 10.088], [2.991, 5.686, 4.641], [3.646, 10.116, 2.182], [8.35, 2.391, 1.006], [1.684, 2.833, 8.572], [9.087, 9.682, 8.903], [9.929, 6.319, 1.655], [8.499, 0.291, 2.906], [1.829, 11.277, 0.412], [4.33, 11.19, 10.864], [2.819, 6.32, 9.881], [3.087, 3.943, 6.803], [5.782, 3.93, 6.669], [9.559, 6.681, 7.733], [6.321, 10.778, 1.822], [2.591, 9.039, 9.982], [7.795, 4.17, 10.259], [6.569, 2.193, 3.473], [1.387, 11.269, 5.983], [8.863, 4.138, 7.725], [3.564, 10.958, 4.922], [5.374, 1.948, 1.262], [1.452, 2.512, 5.163], [1.482, 8.894, 1.226], [5.092, 7.972, 8.98], [11.163, 6.961, 4.988], [3.971, 6.527, 7.283], [0.997, 0.361, 2.926], [0.418, 5.129, 6.968], [3.464, 1.694, 3.472], [3.779, 9.131, 7.33], [5.411, 1.147, 5.998], [6.764, 6.098, 8.856], [3.744, 3.764, 10.559], [8.47, 7.178, 10.279], [7.407, 1.954, 8.603], [7.2, 6.216, 3.049], [2.568, 8.402, 4.172], [10.344, 11.345, 5.077], [2.991, 3.841, 1.676], [5.331, 9.216, 5.452], [1.228, 5.475, 0.375], [7.155, 0.66, 11.025], [10.888, 2.252, 6.999], [9.755, 2.146, 9.573], [5.534, 4.573, 2.038], [3.549, 6.408, 1.706], [0.402, 11.295, 8.622], [7.977, 10.257, 5.566], [10.933, 7.912, 10.607], [6.124, 10.712, 7.79], [9.217, 0.26, 7.383], [3.435, 0.562, 7.862], [6.944, 7.294, 0.918], [10.793, 9.094, 6.79], [5.145, 6.109, 11.195], [8.605, 8.461, 3.8], [5.72, 6.482, 5.586], [10.49, 10.483, 0.094], [4.835, 3.764, 4.404], [5.179, 7.93, 3.094], [4.898, 8.815, 0.205], [8.082, 2.374, 5.808], [8.732, 8.906, 1.103], [7.146, 9.261, 10.364]], "Pb": [[0.679, 1.533, 10.143], [1.5, 6.618, 3.267], [4.245, 2.741, 8.609]], "Ta": [[6.235, 2.644, 5.386], [6.356, 7.356, 10.287], [5.469, 7.858, 6.81], [8.106, 2.352, 10.374], [4.391, 10.91, 6.757], [3.096, 9.839, 0.295], [3.224, 5.241, 0.116], [11.15, 7.087, 6.77], [5.504, 6.437, 1.92], [7.119, 1.276, 1.906], [7.839, 10.096, 7.416], [5.987, 10.468, 0.016], [1.159, 3.43, 6.901], [8.59, 5.537, 8.956], [9.007, 2.247, 7.46], [9.335, 9.049, 10.649], [3.0, 7.728, 8.666], [4.429, 3.043, 2.495], [11.137, 10.939, 6.936], [4.253, 5.128, 5.808], [10.928, 6.211, 0.039], [9.217, 10.351, 4.03], [8.432, 7.384, 2.306], [4.079, 9.279, 3.813], [2.012, 0.888, 4.394], [0.416, 10.386, 1.532]]}}, "run_times": ["melt and quench on the learned potential PET-MAD-S 1.6 (with VASP's single points, to correct its pressure), 6 runs (97 to 104 atoms): 4,059 to 12,273 s each on 4 vCPUs (AMD EPYC, Intel Xeon).", "r²SCAN+rVV10 relaxation in VASP, 6 runs (97 to 104 atoms): 408 to 1,524 s each on 16 vCPUs (AMD EPYC, Intel Xeon).", "r²SCAN response to a field in VASP, 4 runs (97 atoms): 2,048 to 4,101 s each on 16 vCPUs (AMD EPYC, Intel Xeon).", "r²SCAN+rVV10 force constants in VASP, 4 runs (97 atoms): 886 to 1,241 s each on 16 vCPUs (AMD EPYC).", "r²SCAN+rVV10 elastic constants in VASP, 6 runs (97 to 104 atoms): 1,215 to 1,463 s each on 16 vCPUs (AMD EPYC, Intel Xeon).", "HSE06 levels in VASP, 4 runs (97 atoms): 246 to 427 s each on 16 vCPUs (AMD EPYC).", "r²SCAN optical spectrum in VASP, 4 runs (97 atoms): 481 to 1,213 s each on 16 vCPUs (AMD EPYC, Intel Xeon).", "r²SCAN response to a field in VASP (again, by damped steps, as the Born charges had missed their sum rule) (97 atoms): 4,143 s on 16 vCPUs (AMD EPYC)."]}